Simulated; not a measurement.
{"formula": "ScHfIn", "space_group": "I4mm", "property": "optical response and colour of a metal", "method": {"name": "r²SCAN", "program": "dft", "known_error": "In our tests on 21 metals, its reflectance near 633 nm missed the measured one by 4 percentage points in the median, but by 19 to 28 in copper, TiN and AuAl₂, and in an earlier test by 38 in VN."}, "notes": ["The spectrum is that of independent particles, without local fields or spin–orbit coupling. The free electrons' damping isn't calculated, but taken as 0.1 eV. The transitions between bands are smeared by 0.1 eV, and their lifetimes, which would smooth peaks and dips, are left out.", "A reflectance is a flat surface's at normal incidence, and the colour is that of its mirror reflection in daylight. They and ε are means over polarisations. The film is free-standing and has that mean ε, and the sunlight is AM1.5G. The sphere is far smaller than the wavelength, and a value for a range is a mean over photon energy. The dip is the lowest clear local minimum from 390 to 750 nm, and its place is only rough.", "The lowest plasmon is taken as the first energy at which ε₁ rises through zero with an ε₂ under 2, or under 5 if that zero is sharp. The strongest peak of energy loss can lie far higher. Over 8 eV ε₁ often grazes zero, so the plasmon can be many eV wide, and another zero could have counted. Its energy hasn't been tested against measurement."], "values": {"unscreened_plasma_energy_of_free_electrons_eV": 3.92, "least_unscreened_plasma_energy_over_polarisations_eV": 2.15, "polarisation_of_plasmon_and_onset": "across c", "lowest_plasmon_eV": 13.41, "interband_onset_eV": null, "reflectance_percent": {"450 nm": 52, "550 nm": 52, "633 nm": 53, "650 nm": 53}, "permittivity_at_633_nm": {"ε1": 3.4, "ε2": 21}, "dip_in_reflectance": {"wavelength_nm": 520, "reflectance_percent": 51}, "interband_ε2": {"0.5 eV": 22, "0.75 eV": 31, "1 eV": 27, "1.25 eV": 23, "1.5 eV": 22, "2 eV": 20, "3 eV": 17, "5 eV": 7.9}, "colour_CIELAB": {"L*": 77, "a*": 1, "b*": -1, "C*": 1}, "sunlight_absorbed_by_an_opaque_piece_percent": 45, "daylight_through_a_10_nm_film_percent": 22, "width_of_hyperbolic_range_eV": 0.13, "absorption_of_a_small_sphere_in_water_um2_per_um3": {"400 to 700 nm": 13, "700 to 1350 nm": 5.2}, "mean_interband_ε2_from_800_to_2500_nm": 26}, "structure": {"cell": {"a": 3.299, "c": 12.367}, "sites": [["Sc", "2a", 0, 0, 0], ["Hf", "2a", 0, 0, 0.3337], ["In", "2a", 0, 0, 0.6672]], "relaxed_in": "r²SCAN", "starting_structure": "a calculated one from the Alexandria database"}, "ground_state": {"method": "r²SCAN", "program": "dft", "energy_above_hull_meV_per_atom": 72, "magnetic_order": "none"}, "notes_on_the_results": {"notes": ["The free electrons' plasma energy is 3.92 eV (4.6 across c and 2.1 along c). The plasmon is given for light polarised across c, where the crystal conducts best. That polarisation's ε₁ first rises through zero at 1.05 eV, but with an ε₂ of 25 that is too damped to count as a plasmon. The lowest zero that is sharp, or has little loss, is the plasmon at 13.41 eV.", "Up to 8 eV, the mean ε₂ of the transitions between bands has a local peak of 31 at 0.8 eV. For light polarised across c, the ε₂ of the transitions between bands is already over 1 at 0.3 eV, the lowest energy that is looked at, so no onset is given. A clear window, in which it stays under 1 just above the plasmon, is looked for only where the plasmon lies under 5 eV.", "The absorption of a small sphere of it in water has no strong, clear peak between 0.5 and 5 eV, but rises to 67 μm² per μm³ by 5 eV. The sphere's plasmon needs ε₁ near −3.5 and a small ε₂.", "From 0.38 eV to 0.51 eV the crystal is hyperbolic: ε₁ is negative for one polarisation and positive for another, and in both larger in size than ε₂. The loss matters least at 0.44 eV, where ε is −60 + 39i across c and 32 + 27i along c. Its lower end is set by the positive ε₁, and just beyond it ε is 23 + 25i along c. Its upper end is set by the negative ε₁, and just beyond it ε is −34 + 35i across c."]}, "run_times": {"this_property": ["r²SCAN single point with independent-particle optics (3 atoms, 1,125 k-points, 56 bands, k·p interpolation between the k-points): 38 s on 4 vCPUs (Intel Xeon)."]}}